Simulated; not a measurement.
{"material": "AlN, as a (0001) film at +2% biaxial strain", "series": ["AlN, in a cell of 48 formula units, as a film: the strain changes", "Wurtzites, in a cell of 48 formula units, as a film at +2% strain: the host changes"], "method": "Plane-wave PAW DFT in our DFT code, with static nuclei, in a neutral periodic cell of 48 formula units, Al48N48. Structures were searched with the learned potential PET-MAD, which also proposed the steps, and relaxed on r²SCAN+rVV10's forces at the k-point (¼, ¼, ¼). Values in r²SCAN, PBEsol and LDA are each relaxed again in that functional, on its own lattice, and HSE06's are single points on the r²SCAN+rVV10 structures. Energies, gaps and charges are taken on four k-points that include Γ, after a search for lower electronic states, which also tries spin in the main method, and in the others if the gap is narrow. A gap is between the last filled and the first empty level there, a defect's included. The smooth cutoff is centred at 570 eV, or 510 eV in HSE06. The film is a bulk cell with no surfaces, whose plane is held at this strain from the same composition's stress-free wurtzite phase (positive is tensile). Its height is free. The RPA (with screening to 400 eV) and G₀W₀ are single points on r²SCAN's orbitals, with the r²SCAN+rVV10 structures folded back to their small cells (8×8×5 k-points for 4 atoms). Coordinations are Hoppe's effective ones, with their weighted bond lengths. The layered structure is the wurtzite's own cell, relaxed with each column's mean buckling held at zero, so it needn't be a minimum. Two cells' levels are lined up by the mean electrostatic potential at their N atoms. There is no vibrational, surface or interface energy.", "known_errors": ["The checks against measurements give mean differences, for r²SCAN+rVV10 unless another method is named. Our marks were set beforehand. A value's is in brackets, and changes between compositions or stresses have to be within 50% of their size, with 80% going the right way.", "The lattice constant a, against AlScN and GaScN films: 0.8% off on 13 values (mark 1%); the changes are 31% off; 9 of 9 go the right way. This met our marks.", "The ratio c/a, against AlScN, AlBN, GaScN and ZnMgO films: 0.9% off on 20 values (mark 1.5%); the changes are 33% off; 12 of 12 go the right way. This met our marks.", "The HSE06 gap, against AlScN, AlBN, AlYN and ZnMgO films: 12% off on 13 values (mark 10%); the changes are 39% off; 7 of 8 go the right way. This missed our marks.", "The dopant's share past which rock salt is lower than wurtzite, against where it first appears in films: 33% off on 4 values (mark 25%). This missed our marks. It's 49% against 35 to 40% in AlScN, 37% against 58% in ZnMgO, and 19% against 30% in AlCrN.", "Other dopants weren't checked, nor the effects of vacancies or strain.", "VASP's r²SCAN+rVV10 differs by 1% on 7 energies (of 339 meV per formula unit on average).", "In undoped crystals, on 33 energies (of 350 meV per formula unit on average), the differences from the RPA are 3% for r²SCAN+rVV10, 5% for r²SCAN, 9% for PBEsol, 6% for LDA and 4% for HSE06.", "A doped cell's stress-free phases are searched twice, the second time harder. So a lower form may remain.", "Another quasi-random arrangement of the dopants changed 36 energies between phases by 5% on average, and 27 meV per formula unit at most."], "energy_over_the_wurtzite_phase_meV_per_formula_unit": {"layered hexagonal (held flat)": {"r²SCAN+rVV10": 282.4, "r²SCAN": 290.3, "PBEsol": 250.1, "LDA": 252.0, "HSE06": 280.7, "RPA@r²SCAN": 287.3, "methods_agree_on_the_sign": "yes"}}, "lowest_of_these": {"r²SCAN+rVV10": "wurtzite", "r²SCAN": "wurtzite", "PBEsol": "wurtzite", "LDA": "wurtzite", "HSE06": "wurtzite", "RPA@r²SCAN": "wurtzite"}, "changes": {"from": "AlN, as a (0001) film at 0% biaxial strain", "the layered hexagonal (held flat) phase's energy over the wurtzite phase's, in meV per formula unit": {"r²SCAN+rVV10": -152.5, "r²SCAN": -150.0, "PBEsol": -146.9, "LDA": -153.3, "HSE06": -150.4, "RPA@r²SCAN": -148.5, "methods_agree_on_the_sign": "yes"}, "the wurtzite phase's gap, in eV": {"r²SCAN+rVV10": -0.42, "r²SCAN": -0.42, "PBEsol": -0.41, "LDA": -0.42, "HSE06": -0.43, "G₀W₀@r²SCAN": -0.46, "methods_agree_on_the_sign": "yes"}, "the wurtzite phase's last filled and first empty levels, in eV": {"HSE06": [0.25, -0.19]}}, "phases": {"wurtzite": {"search": "PET-MAD relaxed 1 start, of which 1 kept this phase, and r²SCAN+rVV10 refined 1.", "r²SCAN+rVV10": {"a_A": 3.166, "c_A": 4.914, "c_over_a": 1.552, "mean_u": 0.3872, "least_and_most_buckling_of_a_column_A": [0.55, 0.55], "volume_per_cation_site_A3": 21.33, "by_element": {"Al": {"coordination": 4.0, "bond_A": 1.908, "bader_charge_e": 2.5}, "N": {"coordination": 4.0, "bond_A": 1.908, "bader_charge_e": -2.5}}, "mean_stress_in_the_plane_GPa": 9.0}, "r²SCAN": {"a_A": 3.169, "c_A": 4.921}, "PBEsol": {"a_A": 3.175, "c_A": 4.919}, "LDA": {"a_A": 3.15, "c_A": 4.88}, "gap_eV": {"r²SCAN+rVV10": 4.47, "r²SCAN": 4.48, "PBEsol": 3.7, "LDA": 4.0, "HSE06": 5.2, "G₀W₀@r²SCAN": 5.96}}, "layered hexagonal (held flat)": {"r²SCAN+rVV10": {"a_A": 3.166, "c_A": 4.292, "c_over_a": 1.356, "mean_u": 0.5, "least_and_most_buckling_of_a_column_A": [0.0, 0.0], "volume_per_cation_site_A3": 18.62, "by_element": {"Al": {"coordination": 4.0, "bond_A": 1.873, "bader_charge_e": 2.53}, "N": {"coordination": 4.0, "bond_A": 1.873, "bader_charge_e": -2.53}}, "mean_stress_in_the_plane_GPa": -21.2}, "r²SCAN": {"a_A": 3.169, "c_A": 4.303}, "PBEsol": {"a_A": 3.175, "c_A": 4.3}, "LDA": {"a_A": 3.15, "c_A": 4.254}, "gap_eV": {"r²SCAN+rVV10": 4.21, "r²SCAN": 4.22, "PBEsol": 3.49, "LDA": 3.81, "HSE06": 4.93}, "last_filled_and_first_empty_levels'_shifts_from_the_wurtzite_phase_eV": {"HSE06": [1.22, 0.95]}}}, "r²SCAN+rVV10_structure_of_the_wurtzite_phase": {"cell_A": [[9.498, 0.0, 0.0], [0.0, 10.967, 0.0], [0.0, 0.0, 9.829]], "fractional_positions": {"Al": "0.0000 0.0000 0.0000; 0.1667 0.2500 0.0000; 0.0000 0.1667 0.2500; 0.1667 0.4167 0.2500; 0.0000 0.0000 0.5000; 0.1667 0.2500 0.5000; 0.0000 0.1667 0.7500; 0.1667 0.4167 0.7500; 0.0000 0.5000 0.0000; 0.1667 0.7500 0.0000; 0.0000 0.6667 0.2500; 0.1667 0.9167 0.2500; 0.0000 0.5000 0.5000; 0.1667 0.7500 0.5000; 0.0000 0.6667 0.7500; 0.1667 0.9167 0.7500; 0.3333 0.0000 0.0000; 0.5000 0.2500 0.0000; 0.3333 0.1667 0.2500; 0.5000 0.4167 0.2500; 0.3333 0.0000 0.5000; 0.5000 0.2500 0.5000; 0.3333 0.1667 0.7500; 0.5000 0.4167 0.7500; 0.3333 0.5000 0.0000; 0.5000 0.7500 0.0000; 0.3333 0.6667 0.2500; 0.5000 0.9167 0.2500; 0.3333 0.5000 0.5000; 0.5000 0.7500 0.5000; 0.3333 0.6667 0.7500; 0.5000 0.9167 0.7500; 0.6667 0.0000 0.0000; 0.8333 0.2500 0.0000; 0.6667 0.1667 0.2500; 0.8333 0.4167 0.2500; 0.6667 0.0000 0.5000; 0.8333 0.2500 0.5000; 0.6667 0.1667 0.7500; 0.8333 0.4167 0.7500; 0.6667 0.5000 0.0000; 0.8333 0.7500 0.0000; 0.6667 0.6667 0.2500; 0.8333 0.9167 0.2500; 0.6667 0.5000 0.5000; 0.8333 0.7500 0.5000; 0.6667 0.6667 0.7500; 0.8333 0.9167 0.7500", "N": "0.0000 0.0000 0.1936; 0.1667 0.2500 0.1936; 0.0000 0.1667 0.4436; 0.1667 0.4167 0.4436; 0.0000 0.0000 0.6936; 0.1667 0.2500 0.6936; 0.0000 0.1667 0.9436; 0.1667 0.4167 0.9436; 0.0000 0.5000 0.1936; 0.1667 0.7500 0.1936; 0.0000 0.6667 0.4436; 0.1667 0.9167 0.4436; 0.0000 0.5000 0.6936; 0.1667 0.7500 0.6936; 0.0000 0.6667 0.9436; 0.1667 0.9167 0.9436; 0.3333 0.0000 0.1936; 0.5000 0.2500 0.1936; 0.3333 0.1666 0.4436; 0.5000 0.4167 0.4436; 0.3333 0.0000 0.6936; 0.5000 0.2500 0.6936; 0.3333 0.1667 0.9436; 0.5000 0.4167 0.9436; 0.3333 0.5000 0.1936; 0.5000 0.7500 0.1936; 0.3333 0.6667 0.4436; 0.5000 0.9167 0.4436; 0.3333 0.5000 0.6936; 0.5000 0.7500 0.6936; 0.3333 0.6666 0.9436; 0.5000 0.9167 0.9436; 0.6667 0.0000 0.1936; 0.8333 0.2500 0.1936; 0.6667 0.1667 0.4436; 0.8333 0.4167 0.4436; 0.6667 0.0000 0.6936; 0.8333 0.2500 0.6936; 0.6667 0.1667 0.9436; 0.8333 0.4167 0.9436; 0.6667 0.5000 0.1936; 0.8333 0.7500 0.1936; 0.6667 0.6667 0.4436; 0.8333 0.9167 0.4436; 0.6667 0.5000 0.6936; 0.8333 0.7500 0.6936; 0.6667 0.6667 0.9436; 0.8333 0.9167 0.9436"}}, "run_times": ["one phase's search with PET-MAD, and its r²SCAN+rVV10 relaxations in our DFT code (96 atoms): 56 s on 4 vCPUs (AMD EPYC).", "one phase's r²SCAN+rVV10 relaxations in our DFT code as a clamped film, with starts and steps from PET-MAD (96 atoms): 74 s on 4 vCPUs (AMD EPYC).", "one route's r²SCAN+rVV10 relaxations and elastic bands in our DFT code, with starts and steps from PET-MAD (96 atoms): 500 s on 4 vCPUs (AMD EPYC).", "r²SCAN+rVV10 single points in our DFT code, with a search for lower electronic states and Bader charges (96 atoms): 147 s on 8 vCPUs (AMD EPYC).", "the phases, bands and saddle relaxed again in r²SCAN, in our DFT code, with steps from PET-MAD (96 atoms): 343 s on 4 vCPUs (AMD EPYC).", "r²SCAN single points in our DFT code, with a search for lower electronic states (96 atoms): 36 s on 8 vCPUs (AMD EPYC).", "the phases, bands and saddle relaxed again in PBEsol, in our DFT code, with steps from PET-MAD (96 atoms): 286 s on 4 vCPUs (AMD EPYC).", "PBEsol single points in our DFT code, with a search for lower electronic states (96 atoms): 26 s on 8 vCPUs (AMD EPYC).", "the phases, bands and saddle relaxed again in LDA, in our DFT code, with steps from PET-MAD (96 atoms): 219 s on 4 vCPUs (AMD EPYC).", "LDA single points in our DFT code, with a search for lower electronic states (96 atoms): 24 s on 8 vCPUs (AMD EPYC).", "HSE06 single points in our DFT code, with a search for lower electronic states (96 atoms): 22 s on one H200.", "single point with r²SCAN, then the RPA, in our DFT code, 2 runs (4 atoms): 11 to 20 s each on one H200.", "single point with r²SCAN, then the RPA, in our DFT code (4 atoms): 11 s on one H100.", "single point with r²SCAN, then GW, in our DFT code (4 atoms): 12 s on one H200."]}